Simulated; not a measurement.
{"formula": "CsAcS2", "space_group": "R-3m", "property": "spin–orbit splittings at the band edges", "method": {"name": "r²SCAN with spin–orbit coupling", "program": "dft", "known_error": "In our tests on 11 semiconductors with no atom heavier than tellurium, r²SCAN's split-off energies were typically 5% under the measured ones (in Carrier and Wei, arXiv:cond-mat/0403409), while its gaps are usually too narrow, and its spin splittings have had only one test against measurement (Sakano et al., arXiv:1205.3005)."}, "notes": ["The bands, and so the gap, were made self-consistent with spin–orbit coupling, with no atom moved.", "The crystal has an inversion, which with time reversal keeps every level twofold, so no band's spins are split.", "Coordinates of k are in the reciprocal axes of the conventional cell.", "The remaining notes are on the crystal's structure and ground state.", "The gap in r²SCAN+rVV10 is typically 20 to 30% too narrow, by our tests."], "structure": {"cell": {"a": 4.453, "c": 24.172}, "sites": [["Cs", "3a", 0, 0, 0], ["Ac", "3b", 0, 0, 0.5], ["S", "6c", 0, 0, 0.2316]], "relaxed_in": "r²SCAN+rVV10", "starting_structure": "a calculated one from the Open Quantum Materials Database"}, "values": {"r²SCAN_gap_without_the_coupling_eV": 3.02, "r²SCAN_gap_with_the_coupling_eV": 2.97, "valence_top_at": "zone-boundary point k = (0, 0.5, 1)", "conduction_bottom_at": "zone-boundary point k = (0, 0.5, 1)", "valence_spin_splitting_meV": 0, "valence_spin_splitting_coefficient_α_eV_Å": 0, "conduction_spin_splitting_meV": 0, "conduction_spin_splitting_coefficient_α_eV_Å": 0}, "ground_state": {"method": "r²SCAN+rVV10", "program": "dft", "energy_above_hull_meV_per_atom": 0, "magnetic_order": "none"}, "notes_on_the_results": {"notes": ["Without the coupling, neither edge is a threefold level that lies clear of the other bands, so no split-off energy is given."]}, "run_times": {"this_property": ["r²SCAN single point, 2 runs (4 atoms): 6 s (64 k-points) and 10 s (338 k-points) on 4 vCPUs (Intel Xeon).", "r²SCAN single point with band energies, 3 runs (4 atoms, 64 k-points): from 7 s (bands at 15 k-points) to 9 s (bands at 52 k-points) on 4 vCPUs (Intel Xeon), summing to 24 s.", "r²SCAN+SOC single point with band energies (4 atoms, 64 k-points, with a search for the band edges over many further k-points): 28 s on 16 vCPUs (Intel Xeon).", "Together these used 10 vCPU-minutes."]}}